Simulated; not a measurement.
{"formula": "Mg6Pt2Au", "space_group": "Immm", "property": "Mössbauer parameters", "of": {"nucleus": "197Au"}, "method": {"name": "r²SCAN", "program": "dft", "known_error": "Those of linear gold(I) were 11 to 38% too small, and those of square-planar gold(III) up to 1.9 mm/s off, most of all where the measured one is near zero."}, "notes": ["Spin–orbit coupling is left out, which can move the gradients at and beside Pt and Au. In our tests it moved some heavy elements' by next to nothing, and Bi's in Bi₂Se₃ by over half.", "The line was fitted to shifts from −1.47 to +2.45 mm/s, so one outside that range may be further off."], "caution": "Some of these results are doubtful; see the notes after them.", "structure": {"cell": {"a": 4.444, "b": 6.292, "c": 13.328}, "sites": [["Mg", "4g", 0, 0.2401, 0], ["Mg", "8l", 0, 0.2553, 0.3294], ["Pt", "4i", 0, 0, 0.1667], ["Au", "2c", 0.5, 0.5, 0]], "relaxed_in": "r²SCAN", "starting_structure": "a calculated one from the Alexandria database"}, "values": {"sites": {"Au": {"isomer_shift_mm_per_s": null, "quadrupole_splitting_mm_per_s": 0.13}}}, "ground_state": {"method": "r²SCAN", "program": "dft", "energy_above_hull_meV_per_atom": 75, "magnetic_order": "none"}, "notes_on_the_results": {"notes": ["The parameters are for atoms at rest. Velocities are for the γ ray of 77.3 keV. The splitting has the sign of eQVzz, for the ground level's tabulated quadrupole moment Q of +547 mb (Stone, IAEA, INDC(NDS)-0833, 2021).", "At Au the isomer shift comes out as +7.20 mm/s.", "At Au, a coarser mesh of k-points changes the quadrupole splitting by 0.04 mm/s.", "So its gradient, in 10²¹ V/m², isn't given as a value: Vzz = +1.19 along c and η = 0.58.", "By Löwdin's projections in the DFT code, Au's d orbitals hold 9.87 electrons, and dxy + dx²−y² − (dxz + dyz)/2 − dz² is 0.00, with z along the axis of Vzz. These counts move charge from anions to cations, so they compare only between sites with like neighbours, and to about 0.03 electron. A positive imbalance makes Vzz more positive, but uneven p orbitals, which aren't counted, often outweigh it.", "The isomer shift is against a source in Pt, from the density at the nucleus by a straight line that is fitted to the measured shifts of 12 sites. It misses those by nearly a fifth of their range, so the shift isn't given as a value."]}, "run_times": {"this_property": ["r²SCAN single point with electric field gradients (9 atoms, 2,560 k-points): 2.0 min on 4 vCPUs (Intel Xeon).", "r²SCAN single point with electric field gradients on a coarser k-mesh as a check (9 atoms, 1,080 k-points): 33 s on 4 vCPUs (Intel Xeon).", "r²SCAN single point (9 atoms, 480 k-points): 30 s on 4 vCPUs (Intel Xeon).", "Together these used 12 vCPU-minutes."]}}